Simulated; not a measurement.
{"formula": "AgP15", "space_group": "P-1", "property": "point defect", "of": {"defect": "interstitial H"}, "method": {"name": "r²SCAN+rVV10 supercell at one k-point, searched from several starting structures in PBEsol, corrected for its size, and set against HSE06's band edges", "program": "VASP 6.6.1, with our DFT code for the band edges and the permittivity, and pydefect 0.10.1 for the correction", "known_error": "This sort of defect wasn't checked systematically, but donors' levels deeper than 0.1 eV were 0.4 eV from measured ones on average, and anion vacancies' 0.6 eV; formation energies were 0.5 eV off for Schottky and Frenkel pairs, nearly all in halides, and a like calculation of neutral oxygen vacancies was 0.8 eV off."}, "notes": ["H₂ is taken as no richer than at 1000 K and 1 bar, and all else is at 0 K.", "Only a few of its possible places were calculated, so a lower one may have been missed. Only the nearest neighbours are listed, so longer bonds may be left out.", "The remaining notes are on the crystal's structure and ground state.", "The gap in r²SCAN+rVV10 is typically 20 to 30% too narrow, by our tests."], "values": {"host_band_gap_eV": 1.65, "stable_charges": [1, -1], "transition_levels": [{"charges": "+1/-1", "above_valence_band_eV": 1.27, "below_conduction_band_eV": 0.38}], "formation_energy_with_fermi_level_at_valence_band_top_eV": {"+1": 0.03, "-1": 2.56}, "formation_energy_with_fermi_level_in_mid_gap_eV": 0.85, "growth_for_these_energies": {"favours_the_defect": "most", "chemical_potentials_from_elements_at_0_K_eV": {"H": -0.71}, "in_equilibrium_with": ["H₂ gas at 1000 K and 1 bar"]}}, "structure": {"cell": {"a": 6.986, "b": 8.995, "c": 11.19, "alpha": 100.17, "beta": 99.12, "gamma": 106.04}, "sites": [["Ag", "2i", 0.1678, 0.2754, 0.5006], ["P", "2i", 0.0398, 0.8372, 0.3475], ["P", "2i", 0.0568, 0.4525, 0.2275], ["P", "2i", 0.1099, 0.2362, 0.8538], ["P", "2i", 0.1206, 0.6519, 0.6434], ["P", "2i", 0.1682, 0.8271, 0.0722], ["P", "2i", 0.1813, 0.4949, 0.9027], ["P", "2i", 0.1966, 0.0773, 0.1479], ["P", "2i", 0.2446, 0.6856, 0.3464], ["P", "2i", 0.2684, 0.0797, 0.3506], ["P", "2i", 0.2797, 0.8825, 0.7758], ["P", "2i", 0.3667, 0.5488, 0.6286], ["P", "2i", 0.4111, 0.7758, 0.21], ["P", "2i", 0.459, 0.5674, 0.8262], ["P", "2i", 0.449, 0.9979, 0.651], ["P", "2i", 0.4857, 0.177, 0.095]], "relaxed_in": "r²SCAN+rVV10", "starting_structure": "a calculated one from the Materials Project"}, "ground_state": {"method": "r²SCAN+rVV10", "program": "our DFT code", "energy_above_hull_meV_per_atom": 6, "magnetic_order": "none"}, "notes_on_the_results": {"notes": ["Charges from +1 to −1 were calculated, in a supercell of 64 atoms whose images lie 9.7 Å apart. There, at one k-point, VASP relaxed twelve defect structures with PBEsol, and then, with r²SCAN+rVV10, the best at each charge that the defect held. A relaxation stops, often at its first step in the second functional, once it is predicted to gain under 4 meV more in the first or 8 meV in the second, and that gain is counted. One that runs out of steps may have up to 50 meV left. The size correction (after Kumagai and Oba) uses a static permittivity of 8.7 to 13.1 by axis.", "Aligned by the mean electrostatic potential, HSE06's valence-band top lies 0.28 eV below r²SCAN+rVV10's, and its conduction-band bottom 0.21 eV above r²SCAN+rVV10's, whose gap is 1.16 eV with the supercell's settings. Unless it is said below, a deep level stays put while those edges move, so its depth changes by that edge's shift.", "The level (+1/−1) takes more than one electron at once (negative U), and there the charge 0 lies 0.28 eV higher by a hydrogen-like estimate.", "At a charge of +1, it has 1 P at 1.42 Å. At a charge of −1, it has 1 P at 1.47 Å.", "H is bonded at −1 as it is at +1, so it isn't a hydride there, and the two electrons are on the host."]}, "run_times": {"this_property": ["Our DFT code, r²SCAN single point (32 atoms, 18 k-points): 18 s on 4 vCPUs (Intel Xeon 6975P-C).", "Our DFT code, r²SCAN single point (32 atoms, 72 k-points): 4 s on one H100 GPU.", "Our DFT code, r²SCAN single point with band energies, 3 runs (32 atoms, 18 k-points): from 4 s (bands at 30 k-points) to 5 s (bands at 82 k-points) on one H100 GPU, summing to 14 s.", "Our DFT code, r²SCAN single point with band energies (32 atoms, 18 k-points, bands at 15 k-points): 47 s on 4 vCPUs (Intel Xeon 6975P-C).", "Our DFT code, r²SCAN single point with band energies, 2 runs (32 atoms): 8 s (18 k-points, bands at 15 k-points) and 19 s (30 k-points, bands at 4 k-points) on 16 vCPUs.", "Our DFT code, HSE06 single point with band energies (32 atoms, 18 k-points, bands at 4 k-points): 8.5 min on 32 vCPUs (Intel Xeon).", "Our DFT code, r²SCAN DFPT Γ-point phonons, permittivity and Born charges with their ground state (32 atoms, 48 k-points, 480-point k-mesh for the field's response in a reduced basis): 62 min on 32 vCPUs (AMD EPYC).", "pydefect, finite-size charge corrections, 12 runs: 2 to 4 s each on 4 vCPUs (Intel Xeon), summing to 34 s.", "Its runs, timed or not, include those on the perfect crystal, and any on an element, but not those behind its hull of competing phases."]}}